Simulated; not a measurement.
{"formula": "Ag5Au2Sn", "space_group": "Pbam", "property": "orbital make-up of the electronic states", "method": {"name": "r²SCAN, with Löwdin's projections of the states", "program": "our DFT code", "known_error": "In our tests on 61 crystals, our DFT code and VASP agreed within 0.05 eV on a centre and 1 point on a share nine times in ten, but another choice of orbitals often changes a share by 10 to 60% of itself, and typically moves a centre by 0.1 eV, or by 0.3 for an early metal's d and 0.7 for a metal's p."}, "notes": ["Our DFT code projects the states on free atoms' orbitals, made orthogonal by Löwdin's method, and our own script averages over energy, so counts and shares are approximate.", "A shell's centre is the mean energy of the middle 80% of its filled states, over all its element's atoms, and its marks are the means around their 10% and 90% points. Its count includes its share of the bonds, so a formally empty shell has one too.", "Energies are from the Fermi level, and states are counted down to −12 eV, or −17 for Sn 5s and Sn 5p. A shell may have gaps between its marks, so its centre is a mean and needn't be a level. Weight in a distant band can pull a mark far out, and the centre too.", "Densities of states are of both spins, and are converged to about 5%, except beside narrow peaks and in dips. Those at the Fermi level are averaged over about 0.1 eV, so beside a steep edge they take in its tail.", "These states are calculated without spin–orbit coupling, which would split Au 5d and Sn 5p."], "caution": "Some of these results are doubtful; see the notes after them.", "values": {"filled_shells": {"Ag 4d": {"electrons_per_atom": 9.9, "centre_eV": -4.85, "lower_mark_eV": -6.3, "upper_mark_eV": -3.4}, "Au 5d": {"electrons_per_atom": 9.8, "centre_eV": -4.6, "lower_mark_eV": -6.2, "upper_mark_eV": -3.1}, "Sn 5s": {"electrons_per_atom": 1.7, "centre_eV": -7.55, "lower_mark_eV": -9.8, "upper_mark_eV": -1.6}, "Sn 5p": {"electrons_per_atom": 3.1, "centre_eV": -3.75, "lower_mark_eV": -6.9, "upper_mark_eV": -0.5}}, "states_at_the_fermi_level_per_eV_per_atom": 0.28, "mean_states_per_eV_per_atom_in_ranges_from_the_fermi_level": {"−1.5 to 0 eV": 0.28, "−0.3 to 0 eV": 0.27, "0 to 0.3 eV": 0.26, "0 to 1.5 eV": 0.27}, "shares_at_the_fermi_level_percent": {"Sn 5p": 26, "Ag 4d": 10, "Au 5d": 7, "Sn 5s": 4, "the rest": 53}, "states_at_the_fermi_level_per_eV_per_atom_of_its_element": {"Ag 4d": 0.046, "Au 5d": 0.077, "Sn 5s": 0.085, "Sn 5p": 0.59}}, "structure": {"cell": {"a": 5.873, "b": 11.807, "c": 4.162}, "sites": [["Ag", "2a", 0, 0, 0], ["Ag", "4g", 0.0207, 0.2491, 0], ["Ag", "4h", 0.2299, 0.8702, 0.5], ["Au", "4h", 0.2397, 0.6249, 0.5], ["Sn", "2c", 0, 0.5, 0]], "relaxed_in": "r²SCAN", "starting_structure": "a calculated one from the Alexandria database"}, "ground_state": {"method": "r²SCAN", "program": "our DFT code", "energy_above_hull_meV_per_atom": 26, "magnetic_order": "none"}, "notes_on_the_results": {"notes": ["Within 1.5 eV of the Fermi level the density of states, per eV and atom and averaged over about 0.1 eV, is highest (0.32) at −1.35 eV. Within 1.5 eV of the Fermi level it is lowest (0.23) at −1.00 eV.", "The rest of the states lies in shells that aren't named, such as most elements' outer s, or in no orbital, as between the atoms. At the Fermi level it is so large that the named shells are a poor description. Most metals' empty p shells aren't projected on, so their neighbours' counts and shares take in part of that weight."]}, "run_times": {"this_property": ["Our DFT code, r²SCAN single point with density of states (16 atoms, 162 k-points, 1,056-point k-mesh for the density of states): 1.7 min on 16 vCPUs (Intel Xeon)."]}}